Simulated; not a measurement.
{"material": "amorphous Zr₅₀Ti₄₂La₈ oxide", "nominal_atomic_percent": {"La": 2.7, "O": 66.22, "Ti": 14.19, "Zr": 16.89}, "how_its_cells_were_made": "The learned potential PET-MAD-S 1.6 cooled 6 melts of about 99 atoms (starting temperature 3400 to 3800 K) at 75 to 240 K/ps, with its pressure corrected to DFT's, to 45% of their starting temperature, and then to 300 K in a few ps. VASP, in r²SCAN+rVV10 without spin, then relaxed each glass's atoms and volume at 0 K. Springs kept the hot anions from pairing. So fast a quench leaves more disorder than a real glass has, and the composition may really crystallise or unmix.", "cell": "Number 2 of 6. One cell's values scatter about the glass's.", "atoms_in_the_cell": {"La": 4, "O": 66, "Ti": 14, "Zr": 16}, "structure": {"method": "A learned potential's quench, last relaxed in r²SCAN+rVV10 by our DFT code.", "cubic_cell_side_angstrom": 10.824, "positions_angstrom": {"La": [[2.14, 10.16, 10.61], [8.44, 8.15, 5.46], [6.45, 5.76, 7.38], [2.88, 4.61, 7.74]], "O": [[1.91, 9.31, 6.34], [4.92, 3.84, 6.77], [8.9, 6.22, 3.77], [0.27, 2.71, 3.74], [10.06, 4.24, 9.08], [3.39, 9.76, 2.42], [6.43, 2.43, 5.2], [10.54, 8.13, 6.72], [8.67, 6.72, 1.24], [4.66, 9.47, 8.29], [2.43, 3.59, 5.31], [0.69, 3.26, 0.25], [0.7, 5.77, 4.28], [3.4, 8.0, 0.4], [6.42, 0.3, 3.38], [0.64, 3.12, 7.37], [6.19, 6.99, 5.39], [8.06, 3.53, 0.41], [9.14, 9.52, 1.44], [6.02, 6.1, 1.26], [8.13, 1.52, 6.85], [0.17, 6.04, 0.23], [1.42, 0.95, 5.66], [9.67, 7.13, 9.37], [6.12, 8.02, 10.15], [8.45, 2.29, 3.28], [7.94, 0.98, 1.1], [2.08, 5.71, 9.74], [2.81, 1.4, 1.28], [1.06, 6.12, 7.4], [7.38, 4.46, 2.85], [7.09, 8.21, 3.13], [3.14, 6.34, 5.61], [1.05, 0.31, 8.74], [8.91, 10.33, 3.84], [10.49, 8.24, 3.91], [7.51, 8.0, 7.75], [4.59, 6.01, 8.72], [8.94, 5.77, 6.57], [2.28, 8.33, 4.09], [3.7, 4.63, 0.35], [1.19, 8.54, 9.04], [0.09, 0.65, 0.65], [2.54, 2.67, 9.34], [6.51, 0.42, 8.39], [9.71, 3.28, 5.64], [7.69, 3.8, 7.71], [4.01, 6.84, 2.97], [4.38, 0.37, 10.64], [4.5, 4.26, 3.8], [9.76, 10.38, 7.08], [6.06, 9.92, 1.21], [7.0, 10.18, 5.97], [0.97, 0.1, 3.17], [8.15, 9.82, 9.76], [3.76, 1.13, 3.9], [9.38, 1.26, 9.35], [7.49, 5.92, 9.62], [1.83, 6.22, 2.02], [5.49, 2.34, 1.52], [4.37, 9.54, 5.32], [4.64, 1.15, 6.67], [5.45, 2.88, 9.33], [0.87, 8.59, 1.67], [2.15, 3.78, 2.23], [10.18, 4.63, 2.08]], "Ti": [[0.84, 2.61, 5.52], [0.62, 9.64, 7.55], [10.49, 9.71, 2.82], [7.93, 7.75, 9.42], [7.44, 9.84, 2.42], [2.7, 8.03, 2.15], [0.65, 6.78, 9.1], [1.69, 4.87, 0.6], [7.29, 2.83, 1.82], [8.48, 0.24, 8.08], [5.3, 10.3, 6.8], [9.42, 4.24, 7.25], [7.31, 6.37, 2.44], [9.15, 0.19, 0.16]], "Zr": [[7.81, 1.02, 4.84], [5.83, 9.99, 9.88], [6.24, 2.38, 7.55], [9.29, 4.15, 3.8], [0.52, 2.31, 9.2], [2.53, 10.4, 4.57], [4.46, 2.75, 5.01], [4.7, 0.47, 2.09], [1.12, 7.28, 5.6], [4.09, 2.67, 10.68], [9.09, 5.14, 10.62], [10.54, 6.63, 2.38], [4.68, 6.5, 10.62], [4.47, 7.59, 4.77], [1.05, 2.06, 1.99], [2.73, 5.1, 3.65]]}}, "density": {"method": "The volume that VASP's r²SCAN+rVV10 gave after the learned potential's quench.", "known_error": "It was 4% from the measured density (root mean square) in 45 oxide glasses and dense films.", "g_per_cm3": 4.9}, "thermal_conductivity": {"method": "Calculated by the harmonic theory of Allen and Feldman, in r²SCAN+rVV10 without spin, by our plane-wave PAW DFT code. That relaxed the cell's atoms again at its volume, to 0.003 eV/Å, and found its force constants by perturbation theory, at 500 eV and Γ. They were interpolated to 4×4×4 wavevectors, with the long-ranged forces of the Born charges. A mode's diffusivity sums its couplings to the others by the heat flux, and we gave that sum's delta function a Gaussian's standard deviation of 1.1 meV, which is four spacings of the lower half of the modes. The modes have Bose–Einstein statistics, and the structure is frozen at every temperature. Anharmonicity, the long free paths of sound waves, any electrons' heat and a film's interfaces are left out.", "known_error": "It usually reads low, and it failed its check on films. For about 55 bulk oxide glasses at room temperature, it gave a median 0.8 of the measured value, and 0.65 to 1.1 for eight in ten. About a quarter of those were measured as diffusivities, which we multiplied by our own heat capacities. For 19 oxide and nitride films the median was 0.8 too, but that range was 0.5 to 1.6, and it predicted the changes between one laboratory's films no better than assuming none. In–Zn and In–Ga–Zn oxides read 0.45 to 0.75, and no oxide of Hf or Zr could be checked. Other temperatures are nearly unchecked, and the cold values can be much lower still, as Si₃N₄'s was at 100 K.", "at_300_k_w_per_m_k": 0.942, "along_x_y_and_z_at_300_k_w_per_m_k": [0.897, 0.992, 0.937], "by_temperature_w_per_m_k": {"100 K": 0.438, "150 K": 0.63, "200 K": 0.771, "250 K": 0.871, "300 K": 0.942, "400 K": 1.03, "500 K": 1.08, "600 K": 1.11}}, "dielectric_response": {"method": "Perturbation theory in r²SCAN+rVV10 by our DFT code, on a shifted 2×2×2 mesh, with the ions' part from the harmonic modes at Γ. One soft mode can dominate that part in a cell.", "known_error": "These weren't themselves checked against measurements. In 356 oxide cells both constants were a median 2% above those of a method in VASP, whose static constant erred by about 25% against measured oxides. That one was 1.6 to 1.8 times too high for five of nine films with much La or Zr, and only 0.4 to 0.6 of the four highest measured constants, those of Nb₂O₅, SrTa₂O₆, LaLuO₃ and a bismuth borate.", "electronic_dielectric_constant": 4.76, "static_dielectric_constant": 22.3, "mean_born_charges_e": {"La": 4.39, "O": -2.55, "Ti": 4.73, "Zr": 5.3}}, "notes_on_the_results": {"remarks": ["1 of the 6 melts showed Bragg peaks at first, and ended amorphous only when cooled again, faster."]}, "run_times": ["r²SCAN+rVV10 relaxation, perturbation theory with a field and Allen–Feldman sums in our DFT code (100 atoms): 608 s on 16 vCPUs (AMD EPYC)."]}